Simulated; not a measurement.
{"formula": "Cs2Ag2ZrTe4", "space_group": "C222", "property": "phonon spectrum", "method": {"name": "harmonic phonons by finite displacements in r²SCAN+rVV10", "program": "The DFT code for the forces and phonopy 4.13 for the interpolation, with our own scripts for the force constants and sums", "known_error": "In our tests of r²SCAN on insulators without moments, the highest optical frequency at Γ, without any longitudinal shift, was typically 1.3% from the measured one (91 crystals) and the entropy at 298 K 1.2% (62), with nine in ten within about 6 and 4%, but one soft polar mode was 30% too low."}, "notes": ["The force constants are from frozen waves at 6 distinct wavevectors, on a superlattice that is at least 13 Å across.", "The LO–TO splitting is from Born charges and ε∞ found by perturbation theory with r²SCAN.", "The optical frequencies at Γ are without the shift of the longitudinal modes.", "The sums over the modes are given whether or not the crystal survives to each temperature, and leave out anharmonicity and thermal expansion.", "An instability between the calculated wavevectors could be missed, as could a weak one to a uniform strain.", "The Debye temperature is that of a Debye spectrum with the same mean frequency, and can lie far from the usual one, which rests on the sound waves.", "The dispersion's lines are in the reciprocal axes of the conventional cell, and run from Γ up to the wave that doubles the primitive cell. A point with * is interpolated, which is least sure for the lowest branches, and can make a real mode imaginary. At ζ = 0 the longitudinal modes have their shift for that direction.", "Wavevectors q are in the reciprocal axes of the conventional cell. After ≡ comes the shortest equivalent one.", "The values leave out spin–orbit coupling.", "The remaining notes are on the crystal's structure and ground state.", "r²SCAN+rVV10 puts Cu's and Ag's filled d levels too high, so such a compound's gap is typically 0.6 to 1.1 eV too narrow, and can close."], "values": {"has_imaginary_modes": false, "highest_frequency_cm-1": 237, "optical_frequencies_at_gamma_cm-1": [39, 41, 48, 48, 52, 56, 58, 62, 66, 70, 83, 83, 88, 103, 104, 107, 119, 124, 125, 127, 158, 227, 229, 230], "highest_longitudinal_frequency_at_gamma_cm-1": 237, "frequencies_at_zone_boundary_cm-1": {"q = (0, 0, 1/2)": [23, 30, 33, 34, 46, 47, 52, 54, 56, 59, 64, 66, 67, 70, 84, 94, 103, 104, 106, 121, 122, 126, 129, 160, 228, 228, 236], "q = (1, 0, 0) ≡ (0, 1, 0)": [28, 28, 34, 38, 40, 42, 48, 53, 55, 58, 59, 61, 71, 83, 84, 91, 105, 105, 106, 119, 124, 125, 127, 158, 227, 231, 233], "q = (1/2, 1/2, 0)": [30, 32, 34, 36, 43, 44, 49, 55, 55, 58, 61, 70, 70, 71, 84, 93, 102, 104, 108, 120, 122, 126, 128, 160, 228, 230, 235], "q = (1/2, 1/2, 1/2)": [31, 33, 35, 41, 42, 44, 52, 52, 55, 62, 63, 64, 67, 72, 74, 103, 105, 106, 106, 120, 123, 124, 128, 161, 231, 234, 235], "q = (1, 0, 1/2) ≡ (0, 1, 1/2)": [34, 34, 36, 39, 41, 42, 43, 53, 57, 61, 64, 68, 68, 70, 85, 94, 101, 104, 107, 121, 122, 125, 129, 159, 230, 231, 232]}, "dispersion_cm-1": {"(ζ, 0, 0)": {"ζ = 0": [0, 0, 0, 39, 42, 48, 48, 51, 56, 58, 65, 66, 70, 83, 85, 88, 103, 104, 107, 119, 124, 125, 129, 158, 229, 230, 235], "ζ = 1/2*": [28, 33, 35, 37, 42, 46, 48, 53, 55, 58, 65, 66, 70, 73, 84, 93, 103, 103, 108, 120, 123, 126, 128, 160, 228, 231, 234], "ζ = 1": [28, 28, 34, 38, 40, 42, 48, 53, 55, 58, 59, 61, 71, 83, 84, 91, 105, 105, 106, 119, 124, 125, 127, 158, 227, 231, 233]}, "(0, ζ, 0)": {"ζ = 0": [0, 0, 0, 39, 41, 48, 48, 54, 56, 58, 62, 69, 77, 83, 83, 88, 103, 107, 107, 119, 125, 125, 127, 158, 227, 230, 233], "ζ = 1/2*": [17, 17, 25, 39, 40, 45, 48, 52, 56, 59, 61, 68, 72, 83, 84, 90, 104, 106, 106, 119, 125, 125, 127, 158, 228, 230, 233], "ζ = 1": [28, 28, 34, 38, 40, 42, 48, 53, 55, 58, 59, 61, 71, 83, 84, 91, 105, 105, 106, 119, 124, 125, 127, 158, 227, 231, 233]}, "(0, 0, ζ)": {"ζ = 0": [0, 0, 0, 39, 41, 48, 48, 51, 56, 62, 62, 66, 70, 83, 85, 88, 103, 104, 107, 119, 124, 127, 128, 158, 227, 229, 237], "ζ = 1/4*": [16, 19, 34, 36, 39, 47, 47, 53, 56, 61, 61, 65, 70, 80, 83, 92, 103, 105, 105, 120, 123, 127, 128, 159, 228, 229, 236], "ζ = 1/2": [23, 30, 33, 34, 46, 47, 52, 54, 56, 59, 64, 66, 67, 70, 84, 94, 103, 104, 106, 121, 122, 126, 129, 160, 228, 228, 236]}}, "density_of_states": {"bin_width_cm-1": 20, "percent_of_modes": [1, 14, 23, 15, 6, 14, 12, 2, 1, 0, 0, 11]}, "mean_frequency_cm-1": 94, "mean_frequency_by_element_cm-1": {"Cs": 53, "Ag": 82, "Zr": 183, "Te": 99}, "debye_temperature_of_the_mean_frequency_K": 181, "widest_gap_cm-1": 66, "branch_groups": [{"branches": 19, "range_cm-1": [0, 109], "kinetic_energy_percent": {"Te": 39, "Cs": 31, "Ag": 24}}, {"branches": 4, "range_cm-1": [119, 129], "kinetic_energy_percent": {"Te": 67, "Ag": 32}}, {"branches": 1, "range_cm-1": [158, 161], "kinetic_energy_percent": {"Te": 96}}, {"branches": 3, "range_cm-1": [227, 237], "kinetic_energy_percent": {"Zr": 70, "Te": 29}}], "zero_point_energy_meV_per_atom": 17.5, "vibrational_free_energy_meV_per_atom": {"50 K": 15, "100 K": 6, "200 K": -28, "298 K": -74, "600 K": -259, "1000 K": -564}, "vibrational_entropy_J_per_K_mol_atoms": {"50 K": 11.7, "100 K": 24.3, "200 K": 39.9, "298 K": 49.5, "600 K": 66.8, "1000 K": 79.5}, "isochoric_heat_capacity_J_per_K_mol_atoms": {"50 K": 15.0, "100 K": 20.9, "200 K": 23.7, "298 K": 24.4, "600 K": 24.8, "1000 K": 24.9}, "isochoric_specific_heat_at_298_K_J_per_g_K": 0.202, "mean_on_site_force_constant_N_per_m": {"Cs": 23, "Ag": 52, "Zr": 211, "Te": 94}, "rms_displacement_along_one_axis_at_298_K_Å": {"Cs": 0.161, "Ag": 0.154, "Zr": 0.108, "Te": 0.132}, "rms_displacement_along_one_axis_at_0_K_Å": {"Cs": 0.051, "Ag": 0.05, "Zr": 0.039, "Te": 0.043}, "rms_displacement_by_axis_at_298_K_Å": {"Cs": {"a": 0.161, "b": 0.167, "c": 0.154}, "Ag": {"a": 0.146, "b": 0.172, "c": 0.144}, "Zr": {"a": 0.104, "b": 0.115, "c": 0.104}, "Te": {"a": 0.128, "b": 0.139, "c": 0.129}}}, "structure": {"cell": {"a": 6.547, "b": 15.207, "c": 6.543}, "sites": [["Cs", "4k", 0.25, 0.25, 0.2601], ["Ag", "2a", 0, 0, 0], ["Ag", "2c", 0.5, 0, 0.5], ["Zr", "2b", 0, 0.5, 0], ["Te", "8l", 0.2429, 0.3943, 0.7582]], "relaxed_in": "r²SCAN+rVV10", "starting_structure": "a measured one from the Crystallography Open Database"}, "ground_state": {"method": "r²SCAN+rVV10", "program": "dft", "energy_above_hull_meV_per_atom": 0, "magnetic_order": "none"}, "notes_on_the_results": {"notes": ["The zone's boundary is listed only where a wave doubles the cell. The softest mode there has 56% of its kinetic energy on Te and 28% on Cs, and moves the atoms mostly along a."]}, "run_times": {"this_property": ["r²SCAN+rVV10 single point (9 atoms, 96 k-points): 35 s on 4 vCPUs (AMD EPYC).", "r²SCAN+rVV10 single point, 67 runs: from 14 s (9 atoms, 96 k-points) to 36 s (18 atoms, 48 k-points) on 16 vCPUs, summing to 28 min.", "r²SCAN DFPT permittivity and Born charges with their ground state (9 atoms, 48 k-points, further k-points of its own for the field's response): 34 s on 16 vCPUs (AMD EPYC).", "phonopy, phonon spectrum and thermal properties from given force constants (9 atoms): 2 s on 4 vCPUs (AMD EPYC).", "phonopy, phonon density of states from given force constants (9 atoms): 2 s on 4 vCPUs (AMD EPYC).", "phonopy, phonon dispersion from given force constants (9 atoms): 3 s on 4 vCPUs (Intel Xeon).", "Together these used 7.5 vCPU-hours."]}}